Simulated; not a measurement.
{"series": "Core levels of compounds of Sb, as free molecules", "what_changes": "the ligands", "about": "These values are gathered from the members' own records, and the series may have further members that aren't given here. A pair of members is compared in the methods that have both. The methods disagree on it if two put it in opposite orders, each by more than any stated margin, and it's otherwise too close to tell if one is within that margin. Signs are counted likewise. A percentage is null where the mean size is within the margin. Agreement between methods doesn't show that they're right.", "quantities": [{"quantity": "Sb 3d5/2 binding energy from the vacuum level, in eV", "methods_and_checks": ["Plane-wave PAW DFT in VASP 6.6.1, as the difference of total energies with and without a core hole, corrected on a surface for the hole's periodic images. Each functional takes the same structure, which r²SCAN+rVV10 in our DFT code relaxed, mostly from a learned potential's proposal. Each element's binding energies are tied to one measured line, so the functionals' agreement on their size shows little, and it's their changes between members that test them. The runs have a frozen core, and on our test molecules r²SCAN's 2p shifts of Al, Si, P and S were on average 6 to 7% larger than all-electron PySCF's, by up to 0.6 eV, and some metals' were off by as large a share or more. A small shift whose initial- and final-state parts nearly cancel can be off by a larger one. A member with unlike atoms of an element gives the sort that its note names. Unless the quantity names an element, that atom can be of another element from one member to the next, as the one that binds comes first. Outside metals each face has its own zero, its vacuum level, so a change of binding energy between faces includes that of their potentials, and spectra wouldn't show it as it stands. Members can differ in their site and coverage, and their own records have the known errors."], "members": [{"member": "SbH3", "note": "3d5/2 of Sb bonded to 3 H; its sort is unchecked against measurements", "r²SCAN": 535.54, "HSE06": 535.54, "RPBE": 535.51, "PBEsol": 535.55}, {"member": "SbBr3", "note": "3d5/2 of Sb bonded to 3 Br; its sort is unchecked against measurements", "r²SCAN": 537.24, "HSE06": 537.33, "RPBE": 537.03, "PBEsol": 537.15}, {"member": "SbI3", "note": "3d5/2 of Sb bonded to 3 I; its sort is unchecked against measurements", "r²SCAN": 536.59, "HSE06": 536.68, "RPBE": 536.4, "PBEsol": 536.54}, {"member": "SbMe3", "note": "3d5/2 of Sb bonded to 3 C; its sort is unchecked against measurements", "r²SCAN": 534.37, "HSE06": 534.38, "RPBE": 534.33, "PBEsol": 534.43}, {"member": "SbEt3", "note": "3d5/2 of Sb bonded to 3 C; its sort is unchecked against measurements", "r²SCAN": 533.93, "HSE06": 533.96, "RPBE": 533.9, "PBEsol": 533.99}, {"member": "Sb(OEt)3", "note": "3d5/2 of Sb bonded to 3 O; its sort is unchecked against measurements", "r²SCAN": 535.89, "HSE06": 536.03, "RPBE": 535.73, "PBEsol": 535.83}, {"member": "Sb(NMe2)3", "note": "3d5/2 of Sb bonded to 3 N; its sort is unchecked against measurements", "r²SCAN": 534.69, "HSE06": 534.8, "RPBE": 534.6, "PBEsol": 534.67}, {"member": "Sb(SiMe3)3", "note": "3d5/2 of Sb bonded to 3 Si; its sort is unchecked against measurements", "r²SCAN": 532.95, "HSE06": 532.99, "RPBE": 532.95, "PBEsol": 533.05}], "agreement": {"margin": 0.1, "all methods": {"on_each_member's_sign": {"agree": 8, "disagree": 0}, "on_each_pair's_order": {"agree": 28, "disagree": 0}}, "HSE06 against r²SCAN": {"on_each_member's_sign": {"agree": 8, "disagree": 0}, "on_each_pair's_order": {"agree": 28, "disagree": 0}, "mean_difference": 0.0637, "mean_absolute_difference_as_percent_of_the_mean_size": 0.0, "mean_absolute_difference_in_changes_between_members_as_percent_of_their_mean_size": 3.5}, "RPBE against r²SCAN": {"on_each_member's_sign": {"agree": 8, "disagree": 0}, "on_each_pair's_order": {"agree": 28, "disagree": 0}, "mean_difference": -0.0938, "mean_absolute_difference_as_percent_of_the_mean_size": 0.0, "mean_absolute_difference_in_changes_between_members_as_percent_of_their_mean_size": 5.6}, "PBEsol against r²SCAN": {"on_each_member's_sign": {"agree": 8, "disagree": 0}, "on_each_pair's_order": {"agree": 28, "disagree": 0}, "mean_difference": 0.00125, "mean_absolute_difference_as_percent_of_the_mean_size": 0.0, "mean_absolute_difference_in_changes_between_members_as_percent_of_their_mean_size": 4.7}}}, {"quantity": "C 1s binding energy from the vacuum level, in eV", "methods_and_checks": ["Plane-wave PAW DFT in VASP 6.6.1, as the difference of total energies with and without a core hole, corrected on a surface for the hole's periodic images. Each functional takes the same structure, which r²SCAN+rVV10 in our DFT code relaxed, mostly from a learned potential's proposal. Each element's binding energies are tied to one measured line, so the functionals' agreement on their size shows little, and it's their changes between members that test them. The runs have a frozen core, and on our test molecules r²SCAN's 2p shifts of Al, Si, P and S were on average 6 to 7% larger than all-electron PySCF's, by up to 0.6 eV, and some metals' were off by as large a share or more. A small shift whose initial- and final-state parts nearly cancel can be off by a larger one. A member with unlike atoms of an element gives the sort that its note names. Unless the quantity names an element, that atom can be of another element from one member to the next, as the one that binds comes first. Outside metals each face has its own zero, its vacuum level, so a change of binding energy between faces includes that of their potentials, and spectra wouldn't show it as it stands. Members can differ in their site and coverage, and their own records have the known errors."], "members": [{"member": "SbMe3", "note": "1s of C bonded to 3 H and Sb; its sort is unchecked against measurements", "r²SCAN": 289.76, "HSE06": 289.79, "RPBE": 289.73, "PBEsol": 289.86}, {"member": "SbEt3", "note": "1s of C bonded to 3 H and C; its sort is unchecked against measurements", "r²SCAN": 290.4, "HSE06": 290.4, "RPBE": 290.33, "PBEsol": 290.43}, {"member": "Sb(OEt)3", "note": "1s of C bonded to 3 H and C; its sort is unchecked against measurements", "r²SCAN": 290.44, "HSE06": 290.44, "RPBE": 290.38, "PBEsol": 290.47}, {"member": "Sb(NMe2)3", "note": "1s of C bonded to 3 H and N; its sort is unchecked against measurements", "r²SCAN": 290.87, "HSE06": 290.89, "RPBE": 290.79, "PBEsol": 290.88}, {"member": "Sb(SiMe3)3", "note": "1s of C bonded to 3 H and Si; its sort is unchecked against measurements", "r²SCAN": 289.54, "HSE06": 289.56, "RPBE": 289.5, "PBEsol": 289.59}], "agreement": {"margin": 0.1, "all methods": {"on_each_member's_sign": {"agree": 5, "disagree": 0}, "on_each_pair's_order": {"agree": 9, "disagree": 0, "too_close_to_tell": 1}}, "HSE06 against r²SCAN": {"on_each_member's_sign": {"agree": 5, "disagree": 0}, "on_each_pair's_order": {"agree": 9, "disagree": 0, "too_close_to_tell": 1}, "mean_difference": 0.014, "mean_absolute_difference_as_percent_of_the_mean_size": 0.0, "mean_absolute_difference_in_changes_between_members_as_percent_of_their_mean_size": 2.4}, "RPBE against r²SCAN": {"on_each_member's_sign": {"agree": 5, "disagree": 0}, "on_each_pair's_order": {"agree": 9, "disagree": 0, "too_close_to_tell": 1}, "mean_difference": -0.056, "mean_absolute_difference_as_percent_of_the_mean_size": 0.0, "mean_absolute_difference_in_changes_between_members_as_percent_of_their_mean_size": 3.9}, "PBEsol against r²SCAN": {"on_each_member's_sign": {"agree": 5, "disagree": 0}, "on_each_pair's_order": {"agree": 9, "disagree": 0, "too_close_to_tell": 1}, "mean_difference": 0.044, "mean_absolute_difference_as_percent_of_the_mean_size": 0.0, "mean_absolute_difference_in_changes_between_members_as_percent_of_their_mean_size": 6.0}}}]}